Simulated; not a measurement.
{"formula": "CaAu2Bi", "space_group": "Amm2", "property": "orbital make-up of the electronic states", "method": {"name": "r²SCAN, with Löwdin's projections of the states", "program": "our DFT code", "known_error": "In our tests on 61 crystals, our DFT code and VASP agreed within 0.05 eV on a centre and 1 point on a share nine times in ten, but another choice of orbitals often changes a share by 10 to 60% of itself, and typically moves a centre by 0.1 eV, or by 0.3 for an early metal's d and 0.7 for a metal's p."}, "notes": ["Our DFT code projects the states on free atoms' orbitals, made orthogonal by Löwdin's method, and our own script averages over energy, so counts and shares are approximate.", "A shell's centre is the mean energy of the middle 80% of its filled states, over all its element's atoms, and its marks are the means around their 10% and 90% points. Its count includes its share of the bonds, so a formally empty shell has one too.", "Energies are from the Fermi level, and states are counted down to −12 eV, or −17 for Bi 6s and Bi 6p. A shell may have gaps between its marks, so its centre is a mean and needn't be a level. Weight in a distant band can pull a mark far out, and the centre too.", "Densities of states are of both spins, and are converged to about 5%, except beside narrow peaks and in dips. Those at the Fermi level are averaged over about 0.1 eV, so beside a steep edge they take in its tail.", "The rest of the states lies in shells that aren't named, such as most elements' outer s, or in no orbital, as between the atoms. Most metals' empty p shells aren't projected on, so their neighbours' counts and shares take in part of that weight.", "The empty d shell of Ca is projected on for the shares, and not for the counts.", "The d shell of Ca is wide enough to take in part of the neighbours' states, so its weight at the Fermi level can be too high.", "These states are calculated without spin–orbit coupling, which would split Au 5d and Bi 6p."], "structure": {"cell": {"a": 4.407, "b": 4.085, "c": 10.871}, "sites": [["Ca", "2a", 0, 0, 0], ["Au", "2a", 0, 0, 0.2796], ["Au", "2b", 0.5, 0, 0.4431], ["Bi", "2b", 0.5, 0, 0.7111]], "relaxed_in": "r²SCAN", "starting_structure": "a calculated one from the Open Quantum Materials Database"}, "values": {"filled_shells": {"Au 5d": {"electrons_per_atom": 9.8, "centre_eV": -4.71, "lower_mark_eV": -5.8, "upper_mark_eV": -3.5}, "Bi 6s": {"electrons_per_atom": 1.9, "centre_eV": -11.07, "lower_mark_eV": -11.9, "upper_mark_eV": -5.0}, "Bi 6p": {"electrons_per_atom": 3.6, "centre_eV": -3.07, "lower_mark_eV": -6.1, "upper_mark_eV": -0.5}}, "states_at_the_fermi_level_per_eV_per_atom": 0.43, "mean_states_per_eV_per_atom_in_ranges_from_the_fermi_level": {"−1.5 to 0 eV": 0.39, "−0.3 to 0 eV": 0.39, "0 to 0.3 eV": 0.45, "0 to 1.5 eV": 0.44}, "shares_at_the_fermi_level_percent": {"Bi 6p": 40, "Ca 3d": 18, "Au 5d": 9, "Bi 6s": 1, "the rest": 31}, "states_at_the_fermi_level_per_eV_per_atom_of_its_element": {"Ca 3d": 0.32, "Au 5d": 0.08, "Bi 6s": 0.022, "Bi 6p": 0.69}}, "ground_state": {"method": "r²SCAN", "program": "our DFT code", "energy_above_hull_meV_per_atom": 114, "magnetic_order": "none"}, "notes_on_the_results": {"notes": ["Within 1.5 eV of the Fermi level the density of states, per eV and atom and averaged over about 0.1 eV, is highest (0.54) at the upper end of that range. Within 1.5 eV of the Fermi level it is lowest (0.34) at −1.45 eV."]}, "run_times": {"this_property": ["Our DFT code, r²SCAN single point with density of states, 2 runs (4 atoms, 648 k-points, 4,335-point k-mesh for the density of states): 32 to 40 s each on 16 vCPUs (Intel Xeon).", "Of these, the runs added for the analysis of the shells (methods run: r²SCAN) used 11 vCPU-minutes.", "Of these, the runs added for the analysis of the Fermi level (methods run: r²SCAN) used 8.5 vCPU-minutes.", "A calculation may also rest on runs that weren't added for it."]}}